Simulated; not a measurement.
{"formula": "YCu2", "space_group": "Imma", "property": "relaxed structure and ground state", "method": {"name": "rVV10", "program": "VASP 6.6.1", "in_general": "The crystal is relaxed with density functional theory in VASP, a plane-wave PAW code, using rVV10, a nonlocal van der Waals functional, with spin. DFT starts from a learned potential's guess (PET-MAD or PET-OMat) where that lies near the starting structure, and from the starting structure too where the guess goes far. A few collinear magnetic orders are tried wherever a moment survives, and the relaxation keeps the starting symmetry unless such an order lowers it. All this is at 0 K, for perfectly ordered crystals, without zero-point energy, spin–orbit coupling or a Hubbard U. VASP gives the energies, forces and stresses, and our own optimiser moves the atoms and the cell, with the stress corrected for the finite cutoff."}, "structure": {"cell": {"a": 4.303, "b": 6.882, "c": 7.41}, "sites": [["Y", "4e", 0, 0.25, 0.0392], ["Cu", "8h", 0, 0.0457, 0.6651]], "relaxed_in": "rVV10", "starting_structure": "a measured one from the Crystallography Open Database", "before_relaxation": {"space_group": "Imma", "cell": {"a": 4.308, "b": 6.891, "c": 7.303}, "sites": [["Y", "4e", 0, 0.25, 0.046], ["Cu", "8h", 0, 0.052, 0.662]]}}, "values": {"volume_Å3_per_atom": 18.29, "density_g_per_cm3": 6.54, "formation_energy_eV_per_atom": -0.291, "band_gap_eV": 0.0, "magnetic_order": "none"}, "measured": ["Measured at an unlisted temperature: a = 4.308 Å, b = 6.891 Å and c = 7.303 Å (Kejriwal and Ryba, Acta Crystallographica 16, 853, 1963; COD 2310298). The relaxed volume is 1.2% larger. In the measured cell, the relaxed fractional coordinates put every atom within 0.05 Å of its measured place."], "notes_on_the_results": {"notes": ["Relaxed YCu₂: space group Imma, 6 atoms in the primitive cell, 18.29 Å³ per atom, 6.54 g/cm³", "Neighbours: Y has 12 Cu (4 at 2.98, 2 at 2.99 and 6 at 3.11 Å) and 2 Y at 3.49 Å. Cu has 4 Cu (2 at 2.49, 1 at 2.53 and 1 at 2.81 Å) and 6 Y (2 at 2.98, 1 at 2.99 and 3 at 3.11 Å).", "Formation energy: −0.291 eV per atom, from hcp Y (space group P6_3/mmc) and fcc Cu (space group Fm-3m).", "Magnetism: no moments. No lower state came from starting with parallel spins.", "Band gap (rVV10): none, so it is a metal. The density of states at the Fermi level, averaged over about 0.1 eV, is 0.58 per eV per atom."]}, "run_times": {"this_calculation": ["VASP, rVV10 single point, 4 runs (6 atoms): from 40 s (256 k-points, light settings) to 1.8 min (500 k-points) on 16 vCPUs, summing to 4.8 min.", "The learned potential PET-OMat, finite-difference Hessian to precondition DFT's relaxation, 2 runs (6 atoms): 7 to 9 s each on 4 vCPUs.", "VASP, rVV10 relaxation, 2 runs (6 atoms): 4.2 min (500 k-points, 3 steps) and 5.6 min (180 k-points, 5 steps) on 16 vCPUs.", "VASP, rVV10 single point with band energies (6 atoms, 500 k-points, bands at 182 k-points): 2.3 min on 16 vCPUs (AMD EPYC).", "Together these used 4.5 vCPU-hours."]}}